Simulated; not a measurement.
{"formula": "La4Pd12Sn", "space_group": "Im-3m", "property": "Bader charges", "method": {"name": "r²SCAN, with Bader's analysis of the density", "program": "our DFT code", "known_error": "In our tests on over 100 crystals, our DFT code's and VASP's mean charges of an element differed by 0.01 e in the median, and by about 0.3 e at most, in perchlorates, where our DFT code's match a calculation with all the electrons."}, "notes": ["Sites are numbered by element in the order of the structure's list, and are given only where an element's atoms differ by 0.05 e or more.", "A Bader charge is not an oxidation state: in a salt it's usually smaller, and in an alloy it also counts how the atoms share the space.", "Our own script averages the atoms' charges, and gives any maximum of the density on a bond between two like atoms of a non-metal or metalloid to those atoms.", "Electrons between the atoms, as in an electride, count as an atom's unless the density has a maximum there.", "The values leave out spin–orbit coupling."], "values": {"mean_charges_e": {"La": 1.58, "Pd": -0.55, "Sn": 0.29}, "charges_of_unlike_sites_e": {"Pd1": -0.49, "Pd2": -0.61}, "mean_basin_volumes_Å3": {"La": 19.6, "Pd": 19.3, "Sn": 19.3}}, "structure": {"cell": {"a": 8.698}, "sites": [["La", "8c", 0.25, 0.25, 0.25], ["Pd", "12d", 0.25, 0, 0.5], ["Pd", "12e", 0.3045, 0, 0], ["Sn", "2a", 0, 0, 0]], "relaxed_in": "r²SCAN", "starting_structure": "a calculated one from the Alexandria database"}, "ground_state": {"method": "r²SCAN", "program": "our DFT code", "energy_above_hull_meV_per_atom": 0, "magnetic_order": "none"}, "run_times": {"this_property": ["Our DFT code, r²SCAN single point with Bader charges (17 atoms, 7×7×7 k-mesh): 46 s on 4 vCPUs (Intel Xeon)."]}}